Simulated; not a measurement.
{"formula": "Ag2GeS3", "space_group": "Cmc2_1", "property": "relaxed structure and ground state", "method": {"name": "RPBE", "program": "dft", "in_general": "The crystal is relaxed with density functional theory in a plane-wave PAW code, using RPBE, a GGA functional, with spin. DFT starts from a learned potential's guess (PET-MAD or PET-OMat) where that lies near the starting structure, and from the starting structure too where the guess goes far. A few collinear magnetic orders are tried wherever a moment survives, and the relaxation keeps the starting symmetry unless such an order lowers it. All this is at 0 K, for perfectly ordered crystals, without zero-point energy, spin–orbit coupling, a Hubbard U or long-range dispersion forces."}, "values": {"volume_Å3_per_atom": 24.19, "density_g_per_cm3": 4.4, "formation_energy_eV_per_atom": -0.202, "band_gap_eV": 0.47, "least_direct_gap_eV": 0.64, "magnetic_order": "none"}, "structure": {"cell": {"a": 12.208, "b": 7.179, "c": 6.624}, "sites": [["Ag", "8b", 0.1594, 0.1512, 0], ["Ge", "4a", 0, 0.3404, 0.4693], ["S", "4a", 0, 0.3593, 0.8324], ["S", "8b", 0.154, 0.1936, 0.3872]], "relaxed_in": "RPBE", "starting_structure": "a calculated one from the Materials Project", "before_relaxation": {"space_group": "Cmc2_1", "cell": {"a": 11.824, "b": 7.03, "c": 6.446}, "sites": [["Ag", "8b", 0.1554, 0.1498, 0], ["Ge", "4a", 0, 0.3392, 0.4721], ["S", "4a", 0, 0.3598, 0.8358], ["S", "8b", 0.1563, 0.1938, 0.3896]]}}, "notes_on_the_results": {"notes": ["Relaxed Ag₂GeS₃: space group Cmc2_1, 12 atoms in the primitive cell, 24.19 Å³ per atom, 4.40 g/cm³", "Neighbours: Ag has 4 S at 2.58 to 2.69 Å [AgS₄ tetrahedron, angles 105 to 114°]. Ge has 4 S (2 at 2.22, 1 at 2.34 and 1 at 2.41 Å) [GeS₄ tetrahedron, angles 106 to 116°]. S1 has 2 Ge at 2.34 and 2.41 Å (116° apart) and 2 Ag at 2.69 Å. S2 has 1 Ge at 2.22 Å and 3 Ag (1 at 2.58, 1 at 2.59 and 1 at 2.64 Å). The shortest Ag–Ag distance is 3.89 Å and Ag–Ge 3.91 Å.", "Formation energy: −0.202 eV per atom, from fcc Ag (space group Fm-3m), Ge (space group Fd-3m) and orthorhombic S₈ (space group Fddd).", "Magnetism: no moments survive from a start with parallel spins.", "Band gap (RPBE): 0.47 eV, indirect, from a point near k = (1, 0.21, 0) to Γ. The least direct gap is 0.64 eV, at Γ. Here k is in the reciprocal axes of the conventional cell."]}, "run_times": {"this_calculation": ["RPBE single point, 2 runs (12 atoms): 21 s (128 k-points) and 61 s (36 k-points, spin-polarised) on 4 vCPUs (Intel Xeon).", "RPBE relaxation (12 atoms, 72 k-points, 8 steps): 44 s on 4 vCPUs (Intel Xeon).", "RPBE single point with band energies, 2 runs (12 atoms, 96 k-points): 42 s (bands at 16 k-points) and 2.3 min (bands at 92 k-points) on 4 vCPUs (Intel Xeon).", "Together these used 20 vCPU-minutes."]}}